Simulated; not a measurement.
{"series": "cyclo[C(CCH2)CCHCHCH]* → cyclo[CCCHCHCH]* + CH2C*, on the clean faces of conductors", "what_changes": "the face", "about": "These values are gathered from the members' own records, and the series may have further members that aren't given here. A pair of members is compared in the methods that have both. The methods disagree on it if two put it in opposite orders, each by more than any stated margin, and it's otherwise too close to tell if one is within that margin. Signs are counted likewise. A percentage is null where the mean size is within the margin. Agreement between methods doesn't show that they're right.", "quantities": [{"quantity": "the reaction's energy, in eV", "methods_and_checks": ["Plane-wave PAW DFT. rev-vdW-DF2 made the structures and vibrations, from starts that learned potentials proposed, and r²SCAN+rVV10, optB88-vdW and RPBE are single points on those structures. optB88-vdW is close kin to rev-vdW-DF2, so their agreement shows little, and RPBE has no dispersion, so it binds large fragments too weakly. A star marks what is adsorbed. Each fragment is alone in its cell on a clean face, where a film that grows is crowded and rough. Energies are electronic, with no zero-point energy unless they say so. Against 9 binding energies of H, O and small molecules on Ru, Rh and Ir, derived from measurements, the mean absolute error was 0.33 eV (29% of the mean size) in rev-vdW-DF2, 0.49 (43%) in r²SCAN+rVV10, 0.33 (29%) in optB88-vdW and 0.29 (25%) in RPBE. In rev-vdW-DF2, all of them were too strong. RPBE's error is mostly that of NH₃ and two alkanes, which it binds too weakly or not at all. In rev-vdW-DF2, 7 differences between them of over 0.2 eV (0.61 on average) were 25% off, and 100% had the right sign. So rev-vdW-DF2 missed our pass mark (0.2 eV and 25%, with differences under 50% off and 85% right in sign). Trends between faces are barely tested. No measured case had a halogen, a precursor or a large ligand, or was on Mo or a compound."], "members": [{"member": "CoSi₂(110)", "note": "cyclo[CCCHCHCH]* moves an atom of the slab by 0.76 Å, so it doesn't simply lie on the face as that was cut.", "rev-vdW-DF2": 0.45, "r²SCAN+rVV10": 0.48, "optB88-vdW": 0.24, "RPBE": 0.5}, {"member": "CsCl-type RuSi(110)", "rev-vdW-DF2": 0.99, "r²SCAN+rVV10": 1.02, "optB88-vdW": 0.99, "RPBE": 0.78}, {"member": "NiSi₂(111)", "rev-vdW-DF2": 0.53, "r²SCAN+rVV10": 0.56, "optB88-vdW": 0.54, "RPBE": 0.62}], "agreement": {"margin": 0.05, "all methods but RPBE": {"on_each_member's_sign": {"agree": 3, "disagree": 0}, "on_each_pair's_order": {"agree": 3, "disagree": 0}}, "all methods": {"on_each_member's_sign": {"agree": 3, "disagree": 0}, "on_each_pair's_order": {"agree": 3, "disagree": 0}}, "r²SCAN+rVV10 against rev-vdW-DF2": {"on_each_member's_sign": {"agree": 3, "disagree": 0}, "on_each_pair's_order": {"agree": 3, "disagree": 0}, "mean_difference": 0.03, "mean_absolute_difference_as_percent_of_the_mean_size": 4.6, "mean_absolute_difference_in_changes_between_members_as_percent_of_their_mean_size": 0.0}, "optB88-vdW against rev-vdW-DF2": {"on_each_member's_sign": {"agree": 3, "disagree": 0}, "on_each_pair's_order": {"agree": 3, "disagree": 0}, "mean_difference": -0.0667, "mean_absolute_difference_as_percent_of_the_mean_size": 11.2, "mean_absolute_difference_in_changes_between_members_as_percent_of_their_mean_size": 40.7}, "RPBE against rev-vdW-DF2": {"on_each_member's_sign": {"agree": 3, "disagree": 0}, "on_each_pair's_order": {"agree": 3, "disagree": 0}, "mean_difference": -0.0233, "mean_absolute_difference_as_percent_of_the_mean_size": 17.8, "mean_absolute_difference_in_changes_between_members_as_percent_of_their_mean_size": 55.6}}}, {"quantity": "the barrier, as the rise from the reactants to the highest of them, the top and the products, in eV", "methods_and_checks": ["Plane-wave PAW DFT. rev-vdW-DF2 made the structures and vibrations, from starts that learned potentials proposed, and r²SCAN+rVV10, optB88-vdW and RPBE are single points on those structures. optB88-vdW is close kin to rev-vdW-DF2, so their agreement shows little, and RPBE has no dispersion, so it binds large fragments too weakly. A star marks what is adsorbed. Each fragment is alone in its cell on a clean face, where a film that grows is crowded and rough. Energies are electronic, with no zero-point energy unless they say so. Against 15 barriers of small molecules on Ru, Rh, Ir and NiAl, derived from measurements (three are those of functionals that match molecular beams, one of them RPBE), the mean absolute error was 0.41 eV (46% of the mean size) in rev-vdW-DF2, 0.50 (55%) in r²SCAN+rVV10, 0.35 (39%) in optB88-vdW and 0.16 (18%) in RPBE. On average rev-vdW-DF2 put the 7 from the gas 0.56 eV (77%) too low, the 5 splittings on the surface 0.29 eV (31%) too low and the 3 recombinations 0.28 eV (22%) too high. In rev-vdW-DF2, 29 differences between them of over 0.2 eV (0.87 on average) were 58% off, and 86% had the right sign. So rev-vdW-DF2 missed our pass mark (0.2 eV and 25%, with differences under 50% off and 85% right in sign). RPBE met it. Trends between faces are barely tested. No measured case had a halogen, a precursor or a large ligand, or was on Mo or a silicide."], "members": [{"member": "CoSi₂(110)", "note": "cyclo[CCCHCHCH]* moves an atom of the slab by 0.76 Å, so it doesn't simply lie on the face as that was cut. ", "rev-vdW-DF2": 1.8, "r²SCAN+rVV10": 1.91, "optB88-vdW": 1.8, "RPBE": 1.78}, {"member": "CsCl-type RuSi(110)", "rev-vdW-DF2": 1.66, "r²SCAN+rVV10": 1.79, "optB88-vdW": 1.65, "RPBE": 1.56}, {"member": "NiSi₂(111)", "rev-vdW-DF2": 1.61, "r²SCAN+rVV10": 1.68, "optB88-vdW": 1.61, "RPBE": 1.63}], "agreement": {"margin": 0.05, "all methods but RPBE": {"on_each_member's_sign": {"agree": 3, "disagree": 0}, "on_each_pair's_order": {"agree": 2, "disagree": 0, "too_close_to_tell": 1}}, "all methods": {"on_each_member's_sign": {"agree": 3, "disagree": 0}, "on_each_pair's_order": {"agree": 2, "disagree": 1}}, "r²SCAN+rVV10 against rev-vdW-DF2": {"on_each_member's_sign": {"agree": 3, "disagree": 0}, "on_each_pair's_order": {"agree": 2, "disagree": 0, "too_close_to_tell": 1}, "mean_difference": 0.103, "mean_absolute_difference_as_percent_of_the_mean_size": 6.1, "mean_absolute_difference_in_changes_between_members_as_percent_of_their_mean_size": 31.6}, "optB88-vdW against rev-vdW-DF2": {"on_each_member's_sign": {"agree": 3, "disagree": 0}, "on_each_pair's_order": {"agree": 2, "disagree": 0, "too_close_to_tell": 1}, "mean_difference": -0.00333, "mean_absolute_difference_as_percent_of_the_mean_size": 0.2, "mean_absolute_difference_in_changes_between_members_as_percent_of_their_mean_size": 5.3}, "RPBE against rev-vdW-DF2": {"on_each_member's_sign": {"agree": 3, "disagree": 0}, "on_each_pair's_order": {"agree": 2, "disagree": 0, "too_close_to_tell": 1}, "mean_difference": -0.0333, "mean_absolute_difference_as_percent_of_the_mean_size": 2.8, "mean_absolute_difference_in_changes_between_members_as_percent_of_their_mean_size": 63.2}}}]}